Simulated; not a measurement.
{"formula": "Ti3GeC2", "space_group": "P6_3/mmc", "property": "the elastic constants, and the bulk, shear and Young's moduli", "method": {"name": "small strains, starting from the crystal as relaxed in RPBE", "program": "our DFT code", "run_in": "RPBE", "as_run": ["Our DFT code strained the relaxed crystal, in RPBE."], "in_general": "The cell is strained slightly along each independent direction, its atoms are relaxed, and the elastic constants are read from the stresses, in the ground state's own method and magnetic order. The moduli are Hill's means for a dense polycrystal at 0 K. They say how a perfect crystal gives at first, and nothing of when it yields or breaks. Our DFT code, VASP or ABINIT gives the forces and stresses, and our own scripts fit the constants to them. Outside our DFT code they also relax the atoms, and they correct VASP's stress for its cutoff."}, "notes": ["Our DFT code strained the relaxed crystal, in RPBE."], "structure": {"cell": {"a": 3.116, "c": 18.034}, "sites": [["Ti", "2a", 0, 0, 0], ["Ti", "4f", "1/3", "2/3", 0.1318], ["Ge", "2b", 0, 0, 0.25], ["C", "4f", "1/3", "2/3", 0.5715]], "relaxed_in": "RPBE", "starting_structure": "a calculated one from the Materials Project"}, "values": {"bulk_modulus_in_GPa": 165, "shear_modulus_in_GPa": 123, "Young's_modulus_in_GPa": 295}, "notes_on_the_results": {"notes": ["Elastic constants in GPa (atoms relaxed under strains of about 2%, x along a and y in the plane of a and b): C₁₁ = 338, C₁₂ = 86.6, C₁₃ = 83.2, C₃₃ = 309, C₄₄ = 122.", "A polycrystal, by Hill's mean: bulk modulus 165 GPa, shear modulus 123 GPa, Young's modulus 295 GPa, Poisson's ratio 0.20."]}, "run_times": {"this_calculation": ["Our DFT code, RPBE relaxation in a fixed cell for the elastic constants, 4 runs (12 atoms, 1,936 k-points): from 27 s (5 steps) to 85 s (6 steps) on 16 vCPUs, summing to 4.4 min."]}}